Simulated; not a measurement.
{"formula": "GdAg2", "space_group": "I4/mmm", "property": "a structure, formation energy and energy above competing phases from up to four learned potentials", "method": {"name": "a look by learned potentials, starting from the crystal as relaxed in r²SCAN", "program": "UPET 0.3.1; MACE 0.3.16; ASE 3.30", "run_in": "the learned potential PET-OMATPES", "as_run": ["Learned potentials relaxed the crystal again, with its symmetry kept, so the structure and all values here come from their relaxations and not from DFT's. They give no moments and no gap. This is PET-OMATPES's structure."], "in_general": "Up to four learned potentials, and not DFT, relax the crystal, its elements and its likeliest competing phases: PET-MAD 1.6 and PET-OMATPES, which learned r²SCAN, and PET-OMat and MACE-MPA-0, which learned PBE. The first that suits it gives the values. None has dispersion or tells magnetic orders apart. For nine in ten dense, nonmagnetic crystals, volume was within 1% of r²SCAN's, and energy above competing phases within 25 meV per atom. ASE relaxes each structure, and our own scripts compare their energies. A gas is taken as a solid, with a fixed correction to r²SCAN's gas in the potentials that learned that functional."}, "notes": ["potential | learned from | space group | volume (Å³ per atom) | formation energy (eV per atom) | height above the lowest mixture (meV per atom) | height above the formula's lowest other listed structure (meV per atom)", "PET-MAD is left out, since it didn't learn Gd soundly.", "Fixed settings of the potentials' relaxations of a crystal and its competing phases, unless a run says otherwise: BFGS moves the atoms and the cell together, in steps of up to 0.15 Å, until the forces are under 0.003 eV/Å or ten energies in a row lie within 0.04 meV per atom. It stops after 300 steps, or fewer in a cell of over 20 atoms, and has then settled only if its energy moved by under 2 meV per atom in the last fifth of those steps."], "values": {"volume_in_a_learned_potential_at_its_own_relaxed_structure_in_Å³_per_atom": 21.77, "formation_energy_in_a_learned_potential_at_its_own_relaxed_structures_in_eV_per_atom": -0.256, "energy_above_competing_phases_in_a_learned_potential_at_its_own_relaxed_structures_in_meV_per_atom": -26}, "structure": {"cell": {"a": 3.747, "c": 9.299}, "sites": [["Gd", "2a", 0, 0, 0], ["Ag", "4e", 0, 0, 0.328]], "relaxed_in": "r²SCAN", "starting_structure": "a measured one from the Crystallography Open Database"}, "notes_on_the_results": {"notes": ["Learned potentials relaxed the crystal again, with its symmetry kept, so the structure and all values here come from their relaxations and not from DFT's. They give no moments and no gap. This is PET-OMATPES's structure.", "Relaxed GdAg₂: space group I4/mmm, 3 atoms in the primitive cell, 21.77 Å³ per atom, 9.48 g/cm³", "{\"group\": \"I4/mmm\", \"cell\": {\"a\": 3.748, \"c\": 9.299}, \"sites\": [[\"Gd\", \"2a\", 0, 0, 0], [\"Ag\", \"4e\", 0, 0, 0.3279]]}", "Neighbours: Gd has 10 Ag (2 at 3.05 and 8 at 3.10 Å) and 4 Gd at 3.75 Å. Ag has 5 Ag (4 at 3.02 and 1 at 3.20 Å) and 5 Gd (1 at 3.05 and 4 at 3.10 Å).", "PET-OMATPES | r²SCAN | I4/mmm | 21.77 | −0.256 | −26 | −4", "PET-OMat | PBE | I4/mmm | 22.34 | −0.304 | −39 | −11", "MACE-MPA-0 | PBE | I4/mmm | 22.23 | −0.287 | −21 | −1", "Each potential's energies are on its own scale. It relaxed the elements too, and the listed phases that were likeliest to compete: 5 compounds of other formulas and 2 other structures of this formula. In PET-OMATPES the energy above these competing phases is −26 meV per atom, which is the height above the mixture. The crystal lies within 5 meV per atom of the lowest other listed structure in that potential, which counts as a tie.", "In PET-OMATPES and MACE-MPA-0, the lowest mixture is 67% GdAg₃ (from OQMD, space group Pmmn) and 33% GdAg (from the Materials Project, space group Pm-3m), by atoms. In PET-OMat, it is 60% Gd₂Ag₇ (structure by analogy, space group Cmcm) and 40% GdAg (from the Materials Project, space group Pm-3m), by atoms. In each potential, the formula's lowest other listed structure is GdAg₂ (structure by analogy, space group Imma).", "Relaxing the crystal took 10 steps in PET-OMATPES (from PET-OMat's result), 10 steps in PET-OMat and 11 steps in MACE-MPA-0."]}, "run_times": {"this_calculation": ["The learned potentials MACE-MPA-0, PET-OMat and PET-OMATPES, relaxation in each, 11 runs: from 13 s (3 atoms) to 26 s (8 atoms) on 4 vCPUs, summing to 3.8 min.", "The learned potentials MACE-MPA-0, PET-MAD, PET-OMat and PET-OMATPES, relaxation in each (1 atom): 21 s on 4 vCPUs (AMD EPYC).", "Together these used 16 vCPU-minutes."]}}